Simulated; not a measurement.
{"material": "amorphous Ge₄₁Sb₂₃Se₃₆", "family": "infrared chalcogenide glasses", "design": {"base": "Ge", "second": "Se", "second_percent": 36, "third": "Sb", "third_percent": 23, "fourth": null, "fourth_percent": 0}, "nominal_atomic_percent": {"Ge": 41.0, "Sb": 23.0, "Se": 36.0}, "method": "One cell of this glass, which learned potentials quenched from the melt and DFT then relaxed. One cell's values scatter about the glass's. The melts were cooled under a load, which was chosen to bring six trial glasses near their measured densities. So fast a quench leaves more disorder than a real glass has, and the composition may really crystallise or unmix. The cells were relaxed in r²SCAN+rVV10 at one k-point, without spin, first by VASP and then more tightly by our DFT code, which moved this cell's atoms by up to 0.13 Å. The density, the neighbours, the spectrum and HSE06's levels are our DFT code's, of the cells as it left them. The moduli, the formation energy and any dielectric constant are VASP's, of the cells as VASP had left them. A cell counts as relaxed if no force is over 0.15 eV/Å. A learned potential proposes how the ions follow a strain or a field, and directions in which it slides are pinned. That can leave one cell's modulus a fifth too high. The moduli are Voigt's averages, an upper bound. Neighbours are counted within 0.4 Å of the sum of their covalent radii but not across four-membered rings, and their means are over the atoms. The mean bond length averages each kind of bond's median. The formation energy is from the elements' crystals and molecules, whose runs had their own cutoff and k-meshes, with no correction. The electrons' responses are plain r²SCAN's. The spectrum is our DFT code's, of independent electrons on a 2×2×2 mesh, with the empty bands raised by HSE06's shift. Tauc's line is fitted where α is 100,000 to 400,000 per cm. The index is at 1550 nm, from that spectrum alone. The index leaves out the defects' absorption, below the Tauc gap or under 0.25 eV in r²SCAN. A nearly gapless cell's index can be a fifth from the others'. In plain r²SCAN this cell's gap is 0.31 eV at Γ, but 0.18 eV on the spectrum's mesh, so a gap at Γ overstates its band gap.", "check_against_measurements": {"summary": "Against measurements on chalcogenide films and glasses, this method's mean error, and its root-mean-square error in a change, were: density 3% low and 4% (32 cases, and 1 with no value); Young's modulus 14% low and 20% (32 cases); index 7% high and 11% (18 cases); dielectric constant κ 4% high and 24% (8 cases, and 2 with no value); Tauc gap 22% low and 29% (27 cases). Over amorphous materials of all sorts, they were 1% high and 2% for 50 bond lengths, and 1% high and 13% for 53 coordination numbers. Between like materials the Tauc gap did no better than predicting no change. There were too few cases to judge dielectric constant κ. No formation energy or thermal conductivity was compared. The check didn't have our DFT code's relaxation, spectra and levels, so the errors with those are untested.", "properties": {"density": {"bar": "met", "least_change_taken_as_resolved": "10%"}, "Young's modulus": {"bar": "missed, with an error in a change of 20%, against a bar of 13% and 44% for predicting no change", "least_change_taken_as_resolved": "22%"}, "refractive index": {"bar": "missed, with an error in a change of 11%, against a bar of 3.5% and 22% for predicting no change", "least_change_taken_as_resolved": "13%"}, "mean bond length": {"bar": "missed, with an error in a change of 2.7% among films, against a bar of 2% and 22% for predicting no change", "least_change_taken_as_resolved": "4%"}, "mean coordination number": {"bar": "missed, with an error in a change of 13% (15% among films), against a bar of 10% and 69% for predicting no change", "least_change_taken_as_resolved": "17%"}}, "failed": {"Tauc gap, between like materials": "an error in a change of 29%, against a bar of 9% and 24% for predicting no change"}}, "atoms_in_the_cell": {"Ge": 42, "Sb": 24, "Se": 37}, "density_g_per_cm3": 5.284, "youngs_modulus_gpa": null, "mean_coordination": 3.087, "mean_bond_length_angstrom": 2.562, "formation_energy_ev_per_atom": -0.036, "refractive_index": 4.722, "tauc_gap_ev": 0.316, "bulk_modulus_gpa": null, "shear_modulus_gpa": null, "hse06_gap_between_levels_at_gamma_ev": 0.522, "failures": ["It gave no response to a field. As VASP had left it, its gap in r²SCAN is under 0.25 eV, which is too narrow for a finite field."], "structure_from_the_learned_potential": {"cubic_cell_side_angstrom": 14.131, "positions_angstrom": {"Ge": [[11.591, 10.62, 2.735], [12.232, 12.244, 11.134], [4.66, 11.541, 0.393], [10.327, 13.805, 8.503], [6.813, 5.934, 12.008], [2.527, 5.328, 3.323], [4.83, 12.029, 8.489], [9.844, 0.657, 12.315], [2.704, 0.19, 3.242], [13.045, 5.203, 4.695], [2.969, 4.615, 10.67], [1.894, 10.235, 10.787], [11.234, 9.148, 7.016], [5.007, 1.833, 9.568], [0.82, 3.971, 2.012], [1.462, 2.12, 0.439], [5.272, 11.525, 10.967], [1.316, 12.131, 6.388], [13.079, 3.099, 3.363], [13.252, 4.564, 12.456], [7.453, 9.467, 8.698], [4.478, 6.901, 6.727], [2.935, 10.564, 7.523], [5.177, 5.484, 10.187], [0.151, 5.976, 10.713], [9.829, 12.783, 10.77], [11.816, 2.367, 6.489], [13.962, 13.556, 9.764], [8.069, 6.514, 3.108], [1.719, 7.742, 3.159], [6.653, 7.477, 14.033], [6.464, 9.968, 13.798], [9.664, 2.254, 3.152], [6.629, 4.46, 3.198], [3.948, 2.016, 0.026], [4.605, 5.21, 2.018], [6.154, 0.937, 12.95], [4.302, 0.278, 7.754], [10.423, 6.323, 10.304], [12.454, 9.773, 11.4], [9.808, 7.079, 6.785], [2.375, 10.276, 3.01]], "Sb": [[10.612, 13.898, 2.975], [11.879, 0.918, 14.105], [13.385, 5.816, 0.84], [3.969, 12.129, 4.275], [12.869, 0.568, 4.72], [7.257, 8.883, 4.164], [8.386, 0.617, 6.77], [8.508, 12.844, 4.617], [10.366, 6.018, 4.421], [9.388, 3.161, 5.667], [1.679, 0.578, 7.279], [13.811, 8.174, 4.885], [3.188, 4.523, 5.815], [9.815, 10.219, 4.753], [5.709, 0.936, 5.568], [10.487, 11.282, 0.296], [8.971, 2.807, 10.92], [11.549, 12.546, 6.446], [11.893, 7.96, 2.798], [13.992, 1.959, 12.384], [6.007, 3.833, 5.685], [6.062, 12.806, 2.271], [0.017, 11.116, 4.109], [12.563, 7.812, 9.554]], "Se": [[9.892, 10.037, 8.85], [13.146, 4.282, 6.875], [1.509, 9.056, 8.777], [4.047, 9.559, 11.58], [8.177, 0.042, 13.977], [11.064, 9.038, 13.205], [2.042, 1.825, 4.988], [7.444, 10.903, 11.802], [3.796, 9.024, 5.847], [13.545, 11.759, 7.969], [2.426, 10.852, 0.683], [1.289, 4.694, 9.013], [11.58, 1.693, 8.786], [7.442, 7.711, 6.633], [4.544, 1.468, 2.38], [4.629, 7.457, 9.027], [3.234, 2.246, 11.15], [11.241, 3.49, 1.785], [0.452, 9.492, 12.459], [2.006, 12.569, 10.396], [6.185, 3.81, 8.868], [4.33, 4.388, 13.952], [9.729, 5.198, 8.3], [7.752, 10.601, 1.64], [8.452, 7.432, 11.113], [4.944, 7.533, 1.564], [12.791, 12.549, 13.508], [2.075, 6.224, 12.158], [6.844, 0.637, 10.562], [4.45, 13.101, 12.677], [1.026, 7.713, 0.881], [8.789, 6.9, 0.869], [6.868, 11.583, 7.367], [0.95, 0.085, 1.621], [7.459, 3.762, 12.803], [7.63, 2.666, 1.992], [10.838, 4.658, 12.041]]}}, "structure_relaxed_by_dft": {"cubic_cell_side_angstrom": 14.087, "positions_angstrom": {"Ge": [[11.398, 10.713, 2.701], [12.104, 12.033, 11.086], [4.569, 11.607, 0.372], [10.442, 13.799, 8.445], [6.865, 5.959, 11.957], [2.521, 5.387, 3.343], [4.849, 12.003, 8.456], [9.895, 0.608, 12.177], [2.674, 0.189, 3.312], [13.151, 5.335, 4.759], [2.986, 4.578, 10.658], [1.91, 10.146, 10.761], [11.026, 9.087, 6.96], [5.038, 1.772, 9.624], [0.784, 4.072, 2.022], [1.468, 2.162, 0.563], [5.238, 11.54, 10.933], [1.312, 12.056, 6.486], [13.095, 3.153, 3.461], [13.223, 4.577, 12.391], [7.316, 9.514, 8.655], [4.601, 6.91, 6.748], [2.973, 10.519, 7.532], [5.202, 5.421, 10.191], [0.137, 5.865, 10.533], [9.713, 12.677, 10.62], [11.885, 2.433, 6.483], [13.84, 13.345, 9.793], [7.97, 6.487, 3.081], [1.722, 7.824, 3.238], [6.584, 7.501, 13.934], [6.337, 9.986, 13.707], [9.669, 2.194, 3.129], [6.596, 4.391, 3.111], [3.896, 1.856, 0.058], [4.542, 5.16, 1.949], [6.323, 0.963, 12.934], [4.281, 0.275, 7.826], [10.382, 6.289, 10.207], [12.376, 9.575, 11.342], [9.657, 6.972, 6.686], [2.315, 10.371, 3.011]], "Sb": [[10.758, 13.816, 2.908], [11.898, 0.899, 13.963], [13.285, 5.877, 0.838], [4.012, 12.09, 4.241], [12.978, 0.524, 4.705], [7.064, 8.829, 4.078], [8.462, 0.51, 6.631], [8.539, 12.799, 4.421], [10.308, 5.965, 4.3], [9.405, 3.109, 5.642], [1.649, 0.515, 7.381], [13.792, 8.227, 5.0], [3.302, 4.61, 5.793], [9.631, 10.09, 4.653], [5.749, 0.958, 5.682], [10.326, 11.065, 0.184], [8.937, 2.755, 10.817], [11.589, 12.471, 6.363], [11.912, 8.025, 2.868], [14.048, 1.998, 12.406], [6.098, 3.86, 5.652], [6.036, 12.882, 2.242], [0.014, 11.296, 4.213], [12.518, 7.714, 9.395]], "Se": [[9.755, 9.994, 8.821], [12.92, 4.545, 6.992], [1.568, 8.981, 8.738], [4.084, 9.526, 11.544], [8.36, 14.052, 13.973], [11.206, 8.783, 13.29], [2.003, 1.758, 5.084], [7.409, 10.932, 11.763], [3.744, 8.976, 5.826], [13.475, 11.553, 8.011], [2.35, 10.874, 0.672], [1.413, 4.601, 8.894], [11.599, 1.775, 8.787], [7.247, 7.686, 6.547], [4.464, 1.513, 2.46], [4.619, 7.409, 9.051], [3.258, 2.224, 11.177], [11.257, 3.48, 1.841], [0.436, 9.44, 12.407], [1.977, 12.478, 10.417], [6.14, 3.735, 8.815], [4.264, 4.28, 13.88], [9.499, 5.161, 8.281], [7.603, 10.608, 1.625], [8.487, 7.493, 11.06], [4.806, 7.479, 1.403], [12.634, 12.406, 13.465], [2.027, 6.243, 12.044], [6.95, 0.575, 10.443], [4.441, 13.173, 12.608], [0.915, 7.82, 0.969], [8.7, 6.93, 0.868], [6.828, 11.551, 7.227], [0.86, 0.135, 1.774], [7.588, 3.826, 12.771], [7.631, 2.56, 1.943], [10.805, 4.65, 11.953]]}}, "structure_as_vasp_had_left_it": {"cubic_cell_side_angstrom": 14.097, "positions_angstrom": {"Ge": [[11.425, 10.744, 2.697], [12.137, 12.065, 11.096], [4.59, 11.606, 0.383], [10.442, 13.796, 8.447], [6.865, 5.956, 11.958], [2.501, 5.374, 3.321], [4.848, 11.995, 8.46], [9.898, 0.606, 12.179], [2.678, 0.177, 3.312], [13.166, 5.364, 4.777], [2.994, 4.572, 10.662], [1.923, 10.137, 10.771], [11.069, 9.117, 6.98], [5.04, 1.759, 9.629], [0.772, 4.077, 1.99], [1.46, 2.149, 0.547], [5.246, 11.539, 10.942], [1.308, 12.052, 6.494], [13.101, 3.191, 3.457], [13.231, 4.59, 12.398], [7.316, 9.511, 8.649], [4.607, 6.859, 6.714], [2.977, 10.505, 7.527], [5.21, 5.418, 10.181], [0.144, 5.878, 10.542], [9.735, 12.67, 10.63], [11.856, 2.458, 6.51], [13.885, 13.369, 9.797], [7.969, 6.498, 3.094], [1.719, 7.823, 3.245], [6.586, 7.496, 13.941], [6.354, 9.984, 13.718], [9.661, 2.214, 3.151], [6.586, 4.402, 3.128], [3.902, 1.862, 0.048], [4.54, 5.17, 1.949], [6.319, 0.966, 12.944], [4.271, 0.258, 7.835], [10.389, 6.307, 10.219], [12.394, 9.602, 11.354], [9.691, 7.003, 6.696], [2.334, 10.365, 3.015]], "Sb": [[10.777, 13.853, 2.93], [11.905, 0.906, 13.966], [13.269, 5.896, 0.834], [4.032, 12.085, 4.256], [12.986, 0.591, 4.742], [7.08, 8.852, 4.091], [8.453, 0.516, 6.648], [8.562, 12.806, 4.44], [10.317, 5.972, 4.31], [9.376, 3.14, 5.668], [1.629, 0.507, 7.4], [13.795, 8.258, 5.006], [3.216, 4.525, 5.766], [9.667, 10.093, 4.655], [5.731, 0.93, 5.678], [10.331, 11.116, 0.185], [8.949, 2.76, 10.809], [11.614, 12.492, 6.355], [11.912, 8.042, 2.864], [14.054, 2.003, 12.392], [6.037, 3.847, 5.658], [6.067, 12.882, 2.255], [0.035, 11.318, 4.195], [12.533, 7.736, 9.403]], "Se": [[9.759, 10.009, 8.83], [12.915, 4.56, 7.005], [1.569, 8.969, 8.746], [4.101, 9.514, 11.547], [8.362, 14.091, 13.988], [11.2, 8.826, 13.3], [1.99, 1.769, 5.089], [7.421, 10.938, 11.775], [3.768, 8.968, 5.827], [13.482, 11.559, 8.028], [2.364, 10.882, 0.675], [1.404, 4.585, 8.909], [11.605, 1.763, 8.809], [7.296, 7.705, 6.555], [4.479, 1.485, 2.448], [4.619, 7.39, 9.023], [3.258, 2.213, 11.182], [11.249, 3.499, 1.856], [0.442, 9.452, 12.427], [2.002, 12.472, 10.42], [6.153, 3.718, 8.82], [4.276, 4.284, 13.886], [9.493, 5.187, 8.294], [7.64, 10.599, 1.617], [8.492, 7.503, 11.089], [4.804, 7.49, 1.403], [12.668, 12.439, 13.48], [2.037, 6.236, 12.056], [6.954, 0.567, 10.463], [4.447, 13.171, 12.628], [0.914, 7.821, 0.971], [8.697, 6.912, 0.87], [6.835, 11.561, 7.226], [0.854, 0.135, 1.778], [7.588, 3.817, 12.771], [7.628, 2.578, 1.951], [10.811, 4.651, 11.954]]}}, "notes_on_the_results": {"why_null": "Values of youngs_modulus_gpa, bulk_modulus_gpa and shear_modulus_gpa that aren't known to be sound are left out."}, "run_times": ["melt and quench on a learned NEP in LAMMPS, and an anneal on PET-MAD-S 1.6, 6 runs (97 to 103 atoms): 1,204 to 1,684 s each on 4 vCPUs (AMD EPYC).", "r²SCAN+rVV10 relaxation in our DFT code, 6 runs (97 to 103 atoms): 84 to 193 s each on 8 vCPUs (AMD EPYC).", "r²SCAN optical spectrum and HSE06 levels in our DFT code, 6 runs (97 to 103 atoms): 104 to 326 s each on 16 vCPUs (AMD EPYC, Intel Xeon)."]}